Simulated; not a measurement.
{"fragment": "Ni(Me-amd)2", "formula": "NiC8H18N4", "covered_by": "Me-amd*, 4 in the cell, or 2.4 a nm²", "abbreviations": {"Me-amd": "N,N'-dimethylacetamidinate, C4H9N2"}, "face": "NiAl(110)", "about": "Part of a network of reactions for the thermal atomic layer deposition of NiAl on itself. The slab was cut from the crystal at rev-vdW-DF2's lattice (a = 2.881 Å), and is 6.2 Å thick, with its lowest 50% of atoms held and Al and Ni outermost. In rev-vdW-DF2 it had the lowest surface energy of 8 endings of 5 low-index faces that aren't polar, each in its smallest cell, at chemical potentials midway between those of the film's equilibria with its two neighbouring solids. In rev-vdW-DF2's tests of this slab with Cl, CO and an adatom, a finer k-mesh than the energies' moved an energy of adsorption by up to 0.02 eV (1.2%), a wider cell (where the site was the same) by 0.01 eV (1.1%), and more held layers by 0.04 eV (2.9%), where the percentages are of those energies' mean size.", "method": "Plane-wave PAW DFT in our DFT code. rev-vdW-DF2 made the structures and vibrations, from starts that learned potentials proposed, and r²SCAN+rVV10, optB88-vdW and RPBE are single points on those structures. optB88-vdW is close kin to rev-vdW-DF2, so their agreement shows little. RPBE has no dispersion, so it binds large fragments too weakly, to the slab and to each other. A star marks what is adsorbed. Energies are electronic, with no zero-point energy unless they say so. PET-MAD ran with D3 dispersion. The slab is Al56Ni56, with its lowest 56 atoms held, in a cell of 1.64 nm² by 30 Å, with a dipole correction. Its k-mesh is 2×2 shifted for structures and 3×3 for energies, which are extrapolated from a Gaussian smearing of 0.2 eV. Each energy had a search for lower electronic states. rev-vdW-DF2's also tested for a magnet, and the other methods have spin only where it found one. In a bond or a structure the slab's atoms are marked (s) and the layer's (l), and z is from the slab's highest atom under the layer alone. Atoms count as bonded within 1.22 times the sum of their covalent radii plus 0.1 Å, and hollows of different stacking aren't told apart. Wavenumbers are with the slab held still, so by the reduced mass the stretch of a bond to one of its atoms is too low, by up to about half where that atom is much the lighter. The layer is held still too, so the stretch of a heavy atom's bond to one of its light atoms can be several times too low. The layer's copies are spectators, and whatever the equation names is added to them. Every structure has that same count, which stay whole on the slab but are arranged anew, and its energy is taken against the layer alone, as its own search arranged it, which needn't be the lowest way. What is added can squeeze the spectators into the rest of a small cell, which can cost more than on a wide face at this coverage. Only a metal atom that is added, bare or in a complex, may bond to spectators, and not if one of its ligands is their like. Any other bond to one counts as another species, and so as another step. Whether such a layer would form, or last at a process's temperature, isn't tested here.", "the_layer_alone_in_rev-vdW-DF2": {"copies_by_their_bonds": {"N to 1 Al (×2)": 4}}, "known_errors": ["Against 9 binding energies of H, O and small molecules on Ru, Rh and Ir, derived from measurements, the mean absolute error was 0.33 eV (29% of the mean size) in rev-vdW-DF2, 0.49 (43%) in r²SCAN+rVV10, 0.33 (29%) in optB88-vdW and 0.29 (25%) in RPBE. In rev-vdW-DF2, all of them were too strong. RPBE's error is mostly that of NH₃ and two alkanes, which it binds too weakly or not at all. In rev-vdW-DF2, 7 differences between them of over 0.2 eV (0.61 on average) were 25% off, and 100% had the right sign. So rev-vdW-DF2 missed our pass mark (0.2 eV and 25%, with differences under 50% off and 85% right in sign). Trends between faces are barely tested. No measured case had a halogen, a precursor or a large ligand, or was on Mo or a compound.", "In all 26 whole reactions that were checked against tabulated enthalpies (of metal halides, carbonyls and RuO₄), all four methods put the way from the gaseous precursor to the film too far uphill, by a mean 1.6 to 1.9 eV a molecule (47% to 57% of the mean size). Their spread doesn't show this error, and how it's shared among the steps is unknown.", "That check is of clean faces. Among spectators only two values were checked, water's binding among O on Ru and CO's barrier to burning among O on Rh (with 0.44 of a layer, against the measured 0.5), and the mean absolute error was 0.18 eV (20% of the mean size) in rev-vdW-DF2, 0.33 (37%) in r²SCAN+rVV10, 0.18 (21%) in optB88-vdW and 0.27 (30%) in RPBE. These are too few for a pass.", "A lower arrangement may exist. A fragment that is no step's reactant has seldom had such a start.", "Of 161 random states and tops on covered faces, a search twice as long from another seed found one lower by over 0.1 eV for 29 (18%), by 1.12 eV at most, and only a higher one for 25. It found one for 1 of the 2 that had none.", "In 14 random cases with no spin in the narrower cells, VASP's r²SCAN+rVV10 gave the saddles' heights over their two ends within 0.008 eV of this program's on average (1.0% of their mean size), and 0.04 eV at worst."], "search": "The learned potential PET-MAD relaxed 56 starts, and then 32 changes to the lowest. The starts brought the free molecule down onto the layer or into a hole in it, or took its poses from the clean face, so a lower form may lie behind a barrier. One more had DFT's state on the clean face, held while the spectators settled. Another learned potential relaxed the lowest again. DFT relaxed 6 of the proposed structures.", "reaction": "Ni(Me-amd)2(g) → Ni(Me-amd)2*", "its_energy_eV": {"covered": {"rev-vdW-DF2": -1.69, "r²SCAN+rVV10": -1.98, "optB88-vdW": -1.87, "RPBE": 3.45, "range": "5.43 eV, 242% of their mean size (0.29 eV without RPBE)", "signs": "differ, but only by RPBE's"}, "clean": {"rev-vdW-DF2": -3.33, "r²SCAN+rVV10": -3.45, "optB88-vdW": -3.51, "RPBE": -0.98}}, "rise_from_the_clean_face_eV": {"rev-vdW-DF2": 1.64, "r²SCAN+rVV10": 1.47, "optB88-vdW": 1.64, "RPBE": 4.42, "range": "2.95 eV, 129% of their mean size (0.17 eV without RPBE)", "signs": "agree"}, "in_rev-vdW-DF2": {"bonded": "Ni to 2 Al and 2 Ni; N to 1 Al (×4)", "bonded_on_the_clean_face": "Ni to 2 Al and 2 Ni; N to 1 Al (×4)", "bonds_to_the_slab_Å": {"Ni1–Ni(s)": [2.53, 2.53], "Ni1–Al(s)": [2.63, 2.63], "N6–Al(s)": [2.01], "N12–Al(s)": [2.01], "N21–Al(s)": [2.01], "N27–Al(s)": [2.01]}, "own_bonds_Å": {"Ni1–N6": 1.95, "C2–N6": 1.47, "Ni1–C7": 2.25, "N6–C7": 1.38, "C7–C8": 1.51, "C7–N12": 1.35, "N12–C13": 1.45, "Ni1–N21": 1.95, "C17–N21": 1.47, "Ni1–C22": 2.23, "N21–C22": 1.38, "C22–C23": 1.51, "C22–N27": 1.35, "N27–C28": 1.45}, "bader_charge_e": -1.9, "bader_charges_e": {"Ni1": 0.23, "C2": 0.31, "N6": -1.28, "C7": 0.83, "C8": 0.02, "N12": -1.28, "C13": 0.33, "C17": 0.31, "N21": -1.28, "C22": 0.82, "C23": 0.02, "N27": -1.28, "C28": 0.33}, "work_function_eV": {"the_layer_alone": 2.74, "with_it": 2.42}, "to_the_nearest_spectators_Å": ["H16–H(l) 1.89", "H31–H(l) 1.92", "N12–H(l) 2.51"], "structure_Å": "Ni1 0.00 0.00 1.54; C2 2.27 -1.51 2.65; H3 2.47 -2.44 3.20; H4 2.28 -0.66 3.35; H5 3.09 -1.36 1.93; N6 1.03 -1.62 1.88; C7 -0.11 -1.98 2.58; C8 -0.12 -1.89 4.09; H9 0.12 -2.88 4.54; H10 -1.11 -1.60 4.47; H11 0.61 -1.17 4.46; N12 -1.07 -2.69 1.94; C13 -2.25 -3.00 2.72; H14 -3.03 -3.36 2.03; H15 -2.07 -3.78 3.48; H16 -2.65 -2.12 3.23; C17 -2.25 1.52 2.67; H18 -2.44 2.45 3.23; H19 -3.08 1.38 1.96; H20 -2.25 0.67 3.37; N21 -1.01 1.63 1.89; C22 0.14 1.97 2.57; C23 0.17 1.87 4.08; H24 -0.05 2.85 4.54; H25 1.17 1.56 4.44; H26 -0.56 1.14 4.45; N27 1.09 2.68 1.93; C28 2.30 2.96 2.68; H29 3.06 3.35 1.98; H30 2.13 3.71 3.48; H31 2.71 2.05 3.14; Al(s) -1.20 1.66 -0.12; Al(s) 1.18 -1.66 -0.12; Ni(s) 1.19 0.79 -0.55; Ni(s) -1.21 -0.78 -0.55; Al(s) -1.15 -3.23 0.01; Al(s) 1.14 3.24 0.00; H(l) -4.16 -0.97 3.25; H(l) 4.24 0.90 3.26; H(l) 0.00 -4.71 2.98"}, "notes": ["Ni(Me-amd)2* is bound differently on the clean face (Ni to 2 Al and 2 Ni; N to 1 Al (×4)), so the two faces' values are of unlike states."], "doubts": ["Some of these results are doubtful; see the notes after them."], "notes_on_the_results": {"doubts": ["In rev-vdW-DF2 2 of 6 starts of Ni(Me-amd)2* didn't stay as they were. The lowest of those became Ni(Me-amd)* + Me-amd*, 0.03 eV below the given state, which may be short-lived."]}, "run_times": ["a search for a fragment's layers with the learned potential PET-MAD (232 atoms): 5,653 s on 16 vCPUs (AMD EPYC).", "anneals by molecular dynamics, and relaxations with a learned potential, and not DFT (172 atoms): 41 s on one shared H100.", "relaxations with a learned potential, and not DFT, 2 runs (172 to 203 atoms): 1 to 4 s each on one shared H100.", "rev-vdW-DF2 relaxation of a slab in our DFT code, 10 runs (172 to 203 atoms): 333 to 2,499 s each on 16 vCPUs (AMD EPYC, Intel Xeon).", "rev-vdW-DF2 single point on a slab in our DFT code, with a search for lower electronic states, 5 runs (172 atoms): 52 to 1,320 s each on 16 vCPUs (AMD EPYC, Intel Xeon).", "a search for a fragment's poses with the learned potential PET-MAD (143 atoms): 3,121 s on 16 vCPUs (AMD EPYC).", "a search for a fragment's poses among spectators with the learned potential PET-MAD (203 atoms): 3,158 s on 16 vCPUs (Intel Xeon).", "a search for spectators' places around a held fragment with the learned potential PET-MAD (203 atoms): 525 s on 16 vCPUs (AMD EPYC).", "r²SCAN+rVV10 single point on a slab in our DFT code, with a search for lower electronic states, 2 runs (172 atoms): 332 to 1,105 s each on 16 vCPUs (AMD EPYC, Intel Xeon).", "optB88-vdW single point on a slab in our DFT code, with a search for lower electronic states, 2 runs (172 atoms): 90 to 106 s each on 16 vCPUs (AMD EPYC).", "RPBE single point on a slab in our DFT code, with a search for lower electronic states, 2 runs (172 atoms): 84 to 200 s each on 16 vCPUs (AMD EPYC, Intel Xeon).", "rev-vdW-DF2 single point on a slab in our DFT code, with a search for lower electronic states, 2 runs (203 atoms): 289 to 329 s each on 32 vCPUs (AMD EPYC).", "rev-vdW-DF2 force constants of an adsorbate by finite differences in our DFT code, 6 runs (203 atoms): 1,005 to 3,377 s each on 16 vCPUs (AMD EPYC, Intel Xeon).", "r²SCAN+rVV10 single point on a slab in our DFT code, with a search for lower electronic states, 2 runs (203 atoms): 349 to 350 s each on 32 vCPUs (AMD EPYC, Intel Xeon).", "optB88-vdW single point on a slab in our DFT code, with a search for lower electronic states, 2 runs (203 atoms): 72 to 237 s each on 32 vCPUs (AMD EPYC).", "RPBE single point on a slab in our DFT code, with a search for lower electronic states, 2 runs (203 atoms): 95 to 159 s each on 32 vCPUs (AMD EPYC).", "rev-vdW-DF2 relaxation with a molecule's height held in our DFT code, with the learned potential PET-MAD choosing the steps, 2 runs (203 atoms): 904 to 1,341 s each on 16 vCPUs (AMD EPYC, Intel Xeon)."]}